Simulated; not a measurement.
{"formula": "LaOF", "space_group": "P4/nmm", "property": "band gap under pressure", "method": {"name": "r²SCAN, from cells of slightly less and more volume with the shape and atoms relaxed, at 0 K", "program": "dft", "known_error": "In our tests of r²SCAN on nine mostly stiff crystals without moments, the gap's dE/d ln V was on average 1.0 eV from the measured one and its dE/dP 7 meV per GPa, though a soft crystal's error per GPa can be many times that."}, "notes": ["The remaining notes are on the crystal's structure and ground state.", "The gap in r²SCAN is typically 20 to 30% too narrow, by our tests."], "structure": {"origin_choice": 2, "cell": {"a": 4.076, "c": 5.825}, "sites": [["La", "2c", 0.25, 0.25, 0.2156], ["O", "2a", 0.75, 0.25, 0], ["F", "2b", 0.75, 0.25, 0.5]], "relaxed_in": "r²SCAN", "starting_structure": "a calculated one from the Materials Project"}, "values": {"gap_slope_with_pressure_meV_per_GPa": 13.8, "gap_slope_with_log_volume_eV": -1.58, "least_direct_gap_slope_with_log_volume_eV": -1.58, "hydrostatic_bulk_modulus_GPa": 114}, "ground_state": {"method": "r²SCAN", "program": "dft", "energy_above_hull_meV_per_atom": 0, "band_gap_eV": 5.05, "magnetic_order": "none"}, "notes_on_the_results": {"notes": ["With 2% less and more volume (steps of 0.02 in ln V), and the shape and atoms relaxed, the pressure changes by +2.39 and −2.18 GPa, which is a bulk modulus of 114 GPa. Each 1% of volume changes a by 0.32% and c by 0.37%.", "The r²SCAN gap changes by +31 meV when squeezed and by −32 meV when stretched, so dE/d ln V is −1.58 eV and dE/dP is 13.8 meV per GPa.", "The least direct gap changes by +31 meV when squeezed and by −32 meV when stretched, so its dE/d ln V is −1.58 eV and its dE/dP is 13.8 meV per GPa."]}, "run_times": {"this_property": ["r²SCAN relaxation in a fixed cell, 5 runs (6 atoms, 392 k-points): from 7 s (1 step) to 17 s (3 steps) on 4 vCPUs (Intel Xeon), summing to 66 s.", "r²SCAN single point with band energies, 3 runs (6 atoms, 96 k-points, bands at 68 k-points): 5 to 6 s each on 4 vCPUs (Intel Xeon), summing to 16 s.", "Together these used 5.5 vCPU-minutes."]}}